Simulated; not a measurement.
{"formula": "Ba4Sb6O19", "space_group": "I23", "property": "band gap under pressure", "method": {"name": "r²SCAN, from cells of slightly less and more volume with the shape and atoms relaxed, at 0 K", "program": "dft", "known_error": "In our tests of r²SCAN on nine mostly stiff crystals without moments, the gap's dE/d ln V was on average 1.0 eV from the measured one and its dE/dP 7 meV per GPa, though a soft crystal's error per GPa can be many times that."}, "notes": ["The slopes leave out spin–orbit coupling, which can change them.", "The remaining notes are on the crystal's structure and ground state.", "The gap in r²SCAN is typically 20 to 30% too narrow, by our tests."], "values": {"gap_slope_with_pressure_meV_per_GPa": 46.2, "gap_slope_with_log_volume_eV": -4.74, "least_direct_gap_slope_with_log_volume_eV": -4.74, "hydrostatic_bulk_modulus_GPa": 103}, "structure": {"cell": {"a": 9.558}, "sites": [["Ba", "8c", 0.1518, 0.1518, 0.1518], ["Sb", "12e", 0.1596, 0.5, 0], ["O", "2a", 0, 0, 0], ["O", "12d", 0.363, 0, 0], ["O", "24f", 0.0178, 0.2906, 0.6575]], "relaxed_in": "r²SCAN", "starting_structure": "a calculated one from the Alexandria database"}, "ground_state": {"method": "r²SCAN", "program": "dft", "energy_above_hull_meV_per_atom": 0, "band_gap_eV": 1.87, "band_gap_with_spin_orbit_eV": 1.84, "magnetic_order": "none"}, "notes_on_the_results": {"notes": ["With 2% less and more volume (steps of 0.02 in ln V), and the shape and atoms relaxed, the pressure changes by +2.12 and −1.98 GPa, which is a bulk modulus of 103 GPa.", "The r²SCAN gap changes by +92 meV when squeezed and by −97 meV when stretched, so dE/d ln V is −4.74 eV and dE/dP is 46.2 meV per GPa.", "The gap stays direct, so the least direct gap has nearly the same slope."]}, "run_times": {"this_property": ["r²SCAN relaxation in a fixed cell, 3 runs (29 atoms, 5×5×5 k-mesh): from 27 s (4 steps) to 36 s (5 steps) on 16 vCPUs (AMD EPYC), summing to 91 s.", "r²SCAN single point with band energies, 3 runs (29 atoms, 3×3×3 k-mesh, bands at 8 k-points): 25 to 27 s each on 4 vCPUs (AMD EPYC), summing to 78 s.", "Together these used 29 vCPU-minutes."]}}